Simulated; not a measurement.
{"series": "Ni(CH3CH(CH2)CH3)(tmeda)Cl* + H* → Ni(tmeda)Cl* + CH3CH(CH3)CH3* (CH3CH(CH2)CH3 is isobutyl, C4H9) (tmeda is tetramethylethylenediamine, C6H16N2), on the clean faces of conductors", "what_changes": "the face", "about": "These values are gathered from the members' own records, and the series may have further members that aren't given here. A pair of members is compared in the methods that have both. The methods disagree on it if two put it in opposite orders, each by more than any stated margin, and it's otherwise too close to tell if one is within that margin. Signs are counted likewise. A percentage is null where the mean size is within the margin. Agreement between methods doesn't show that they're right.", "quantities": [{"quantity": "the reaction's energy, in eV", "methods_and_checks": ["Plane-wave PAW DFT. rev-vdW-DF2 made the structures and vibrations, from starts that learned potentials proposed, and r²SCAN+rVV10, optB88-vdW and RPBE are single points on those structures. optB88-vdW is close kin to rev-vdW-DF2, so their agreement shows little, and RPBE has no dispersion, so it binds large fragments too weakly. A star marks what is adsorbed. Each fragment is alone in its cell on a clean face, where a film that grows is crowded and rough. Energies are electronic, with no zero-point energy unless they say so. Against 9 binding energies of H, O and small molecules on Ru, Rh and Ir, derived from measurements, the mean absolute error was 0.33 eV (29% of the mean size) in rev-vdW-DF2, 0.49 (43%) in r²SCAN+rVV10, 0.33 (29%) in optB88-vdW and 0.29 (25%) in RPBE. In rev-vdW-DF2, all of them were too strong. RPBE's error is mostly that of NH₃ and two alkanes, which it binds too weakly or not at all. In rev-vdW-DF2, 7 differences between them of over 0.2 eV (0.61 on average) were 25% off, and 100% had the right sign. So rev-vdW-DF2 missed our pass mark (0.2 eV and 25%, with differences under 50% off and 85% right in sign). Trends between faces are barely tested. No measured case had a halogen, a precursor or a large ligand, or was on Mo or a compound. In all 26 whole reactions that were checked against tabulated enthalpies (of metal halides, carbonyls and RuO₄), all four methods put the way from the gaseous precursor to the film too far uphill, by a mean 1.6 to 1.9 eV a molecule (47% to 57% of the mean size). Their spread doesn't show this error, and how it's shared among the steps is unknown."], "members": [{"member": "NiAl(100)", "rev-vdW-DF2": -2.69, "r²SCAN+rVV10": -2.73, "optB88-vdW": -2.59, "RPBE": -2.92}, {"member": "NiAl(110)", "rev-vdW-DF2": -1.56, "r²SCAN+rVV10": -1.44, "optB88-vdW": -1.54, "RPBE": -1.44}, {"member": "Ni₂Al₃(10-11)", "note": "Ni(CH3CH(CH2)CH3)(tmeda)Cl* has a moment in r²SCAN+rVV10 that differs from rev-vdW-DF2's by over 2 μB, so that energy may include the slab's own magnetism.", "rev-vdW-DF2": -3.25, "r²SCAN+rVV10": -2.99, "optB88-vdW": -3.14, "RPBE": -3.07}]}, {"quantity": "the barrier, as the rise from the reactants to the highest of them, the top and the products, in eV"}]}